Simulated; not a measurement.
{"step": "SiI2N(CH3)2* → N(CH3)2* + SiI2*", "face": "Ti₅Si₃(0001)", "about": "Part of a network of reactions for the thermal atomic layer deposition of Ti5Si3 on itself. The slab was cut from the crystal at rev-vdW-DF2's lattice (a = 7.444, c = 5.105 Å), and is 7.7 Å thick, with its lowest 53% of atoms held and Si and Ti outermost. In rev-vdW-DF2 it had the lowest surface energy of 13 endings of 3 low-index faces that aren't polar, each in its smallest cell, at chemical potentials midway between those of the film's equilibria with its two neighbouring solids. It's a magnet in rev-vdW-DF2, with up to 0.3 μB on an atom, and the learned potentials that proposed its structures take no spin. In rev-vdW-DF2's tests of this slab with Cl, CO and an adatom, a finer k-mesh than the energies' moved an energy of adsorption by up to 0.005 eV (0.2%), and more held layers by 0.08 eV (3.8%), where the percentages are of those energies' mean size. The moments lie in the slab's held underside, and the calculated crystal has none. They vary by a few μB a cell with the method and the k-mesh, at little cost in energy. r²SCAN+rVV10 would make the clean slab a stronger magnet, and 10 meV an atom lower than without spin, but that state isn't used.", "method": "Plane-wave PAW DFT in our DFT code. rev-vdW-DF2 made the structures and vibrations, from starts that learned potentials proposed, and r²SCAN+rVV10, optB88-vdW and RPBE are single points on those structures. optB88-vdW is close kin to rev-vdW-DF2, so their agreement shows little, and RPBE has no dispersion, so it binds large fragments too weakly. A star marks what is adsorbed. Each fragment is alone in its cell on a clean face, where a film that grows is crowded and rough. Energies are electronic, with no zero-point energy unless they say so. The slab is Ti54Si36, with its lowest 48 atoms held, in a cell of 1.44 nm² by 25 Å, with a dipole correction. Its k-mesh is 2×2 shifted for structures and 3×3 shifted for energies, which are extrapolated from a Gaussian smearing of 0.2 eV. Each energy had a search for lower electronic states. rev-vdW-DF2's also tested for a magnet, and the other methods have spin only where it found one. Wavenumbers are with the slab held still, so by the reduced mass the stretch of a bond to one of its atoms is too low, by up to about half where that atom is much the lighter. Reactants and products are each at their lowest found, and apart, from runs that aren't among those timed here. Atoms count as bonded within 1.22 times the sum of their covalent radii plus 0.1 Å, and hollows of different stacking aren't told apart.", "search": "The learned potential PET-MAD began 18 scans and 40 guesses with the bonds half made, and refined the lowest, which it also tried at 24 other places. Another learned potential climbed from 32 copies of the lowest tops. DFT tried 3 of the lowest paths, and a lower one may exist. Moves between sites and conformers are taken to be faster than the step. One calculator jumped between all these structures, which is the likely cause of any warning on its trajectory's energy.", "known_errors": ["Against 15 barriers of small molecules on Ru, Rh, Ir and NiAl, derived from measurements (three are those of functionals that match molecular beams, one of them RPBE), the mean absolute error was 0.41 eV (46% of the mean size) in rev-vdW-DF2, 0.50 (55%) in r²SCAN+rVV10, 0.35 (39%) in optB88-vdW and 0.16 (18%) in RPBE. On average rev-vdW-DF2 put the 7 from the gas 0.56 eV (77%) too low, the 5 splittings on the surface 0.29 eV (31%) too low and the 3 recombinations 0.28 eV (22%) too high. In rev-vdW-DF2, 29 differences between them of over 0.2 eV (0.87 on average) were 58% off, and 86% had the right sign. So rev-vdW-DF2 missed our pass mark (0.2 eV and 25%, with differences under 50% off and 85% right in sign). RPBE met it. Trends between faces are barely tested. No measured case had a halogen, a precursor or a large ligand, or was on Mo or a silicide.", "A random 162 steps were searched again on PET-MAD alone, about three times as hard and from another seed. In rev-vdW-DF2 its top was over 0.1 eV lower (about 14% of a typical barrier) in 24, and that much higher in 11. Only 10 of the lower ones were converged saddles that lead to the products, and those were at most 0.5 eV lower.", "As a test of the program alone, VASP made r²SCAN+rVV10 single points on the same structures for 1099 steps of smaller fragments without spin. Its barriers differed from our DFT code's by a mean 0.004 eV (0.6% of their mean size), and by at most 0.03."], "outcome": "The top is a saddle that was converged on DFT's forces, with a negative curvature along its mode. DFT relaxations from its two sides gave the structures before and after it. Those could stop at 0.05 eV/Å, so either may be a shelf and no true minimum.", "top_above_the_reactants_eV": {"rev-vdW-DF2": 1.24, "r²SCAN+rVV10": 1.43, "optB88-vdW": 1.22, "RPBE": 1.19, "range": "0.24 eV, 19% of their mean size (0.21 eV without RPBE)"}, "reaction_energy_eV": {"rev-vdW-DF2": -0.25, "r²SCAN+rVV10": -0.23, "optB88-vdW": -0.17, "RPBE": -0.06, "range": "0.19 eV, 107% of their mean size (0.08 eV without RPBE)", "signs": "agree"}, "rates": {"about": "By transition-state theory, at kT/h over the highest in free energy of the top and the two sides, with no tunnelling, diffusion or count of equivalent paths. Where two fragments meet, a constant is per site, and is to be multiplied by both coverages. The adsorbate's atoms vibrate harmonically on a rigid slab, with imaginary modes and those under 50 cm⁻¹ raised to that, which understates the entropy of what is loosely bound.", "°C": [200, 300, 400], "forward": {"rev-vdW-DF2_zero_point_change_to_the_top_eV": -0.07, "rev-vdW-DF2_prefactor_over_the_top_at_300_°C_per_s": "3.5e+13", "log10_rate_constant_per_s": {"rev-vdW-DF2": [1.0, 3.2, 4.8], "r²SCAN+rVV10": [-1.0, 1.6, 3.4], "optB88-vdW": [1.2, 3.5, 5.0], "RPBE": [1.5, 3.7, 5.2], "range": [2.5, 2.1, 1.8], "range_without_RPBE": [2.2, 1.9, 1.6]}}, "backward": {"rev-vdW-DF2_zero_point_change_to_the_top_eV": 0.0, "rev-vdW-DF2_prefactor_over_the_top_at_300_°C_per_s": "3.9e+13", "log10_rate_constant_per_s": {"rev-vdW-DF2": [-2.4, 0.5, 2.5], "r²SCAN+rVV10": [-4.2, -1.1, 1.2], "optB88-vdW": [-1.3, 1.4, 3.2], "RPBE": [0.2, 2.6, 4.3], "range": [4.4, 3.7, 3.1], "range_without_RPBE": [2.9, 2.5, 2.0]}}}, "in_rev-vdW-DF2": {"apart": {"SiI2N(CH3)2*": "N to 1 Ti; Si to 3 Ti; I to 1 Ti (×2)", "N(CH3)2*": "C to 1 Ti (×2); H to 1 Ti (×2); N to 3 Ti", "SiI2*": "I to 1 Ti (×2); Si to 3 Ti"}, "along_the_path": {"before": {"eV_against_the_top_on_the_structures_mesh": -1.23, "parting_N5–Si10_Å": 1.8, "bonded": "N to 1 Ti; Si to 3 Ti; I to 1 Ti (×2)"}, "top": {"eV_against_the_top_on_the_structures_mesh": 0.0, "parting_N5–Si10_Å": 3.05, "bonded": "N to 1 Ti; Si to 3 Ti; I to 1 Ti (×2)"}, "after": {"eV_against_the_top_on_the_structures_mesh": -0.39, "parting_N5–Si10_Å": 3.29, "bonded": "N to 1 Si and 1 Ti; Si to 3 Ti; I to 1 Ti (×2)"}}, "at_the_top": {"bonds_to_the_slab_Å": {"N5–Ti(s)": [1.99], "Si10–Ti(s)": [2.47, 2.59, 2.59], "I11–Ti(s)": [2.97], "I12–Ti(s)": [2.97]}, "own_bonds_Å": {"C1–N5": 1.46, "N5–C6": 1.46, "Si10–I11": 2.59, "Si10–I12": 2.59}, "bader_charge_e": -1.22, "bader_charges_e": {"C1": 0.31, "N5": -1.08, "C6": 0.31, "Si10": 0.01, "I11": -0.42, "I12": -0.42}, "work_function_eV": {"clean": 4.54, "with_it": 4.34}, "d_band_centre_of_the_bonded_atoms_when_clean_eV": 0.95, "moment_of_the_cell_μB": {"clean": 2.07, "with_it": 1.91}, "largest_move_of_a_slab_atom_Å": 0.47, "wavenumbers_cm-1": "103i 35 39 49 68 73 89 101 112 141 177 214 223 267 285 296 322 497 909 1010 1044 1092 1108 1204 1371 1392 1410 1415 1430 1435 2879 2881 2926 2929 3025 3027", "structure_Å": "C1 0.00 0.00 2.75; H2 -0.56 -0.39 3.62; H3 0.35 -0.85 2.15; H4 0.88 0.55 3.13; N5 -0.85 0.89 1.96; C6 -1.19 2.07 2.75; H7 -1.75 2.80 2.15; H8 -1.81 1.78 3.62; H9 -0.28 2.56 3.13; Si10 -3.48 -0.63 1.64; I11 -5.45 0.56 2.83; I12 -3.43 -2.93 2.83; Ti(s) -1.72 0.39 0.24; Ti(s) -3.51 -2.53 -0.11; Ti(s) -5.14 0.29 -0.12"}}, "doubts": ["Some of these results are doubtful; see the notes after them."], "notes_on_the_results": {"doubts": ["SiI2N(CH3)2* has no spin in r²SCAN+rVV10, which would make the slab a stronger magnet. Its energy includes rev-vdW-DF2's change with spin less the clean slab's, of -0.01 eV.", "SiI2N(CH3)2* had the program's warning on its electronic state: unconfirmed state.", "N(CH3)2* has no spin in r²SCAN+rVV10, which would make the slab a stronger magnet. Its energy includes rev-vdW-DF2's change with spin less the clean slab's, of -0.04 eV.", "N(CH3)2* had the program's warning on its electronic state: unconfirmed state.", "SiI2* has no spin in r²SCAN+rVV10, which would make the slab a stronger magnet. Its energy includes rev-vdW-DF2's change with spin less the clean slab's, of -0.01 eV.", "SiI2* had the program's warning on its electronic state: unconfirmed state.", "The top has no spin in r²SCAN+rVV10, which would make the slab a stronger magnet. Its energy includes rev-vdW-DF2's change with spin less the clean slab's, of 0.00 eV.", "The top had the program's warning on its electronic state: unconfirmed state."]}, "run_times": ["a search for a fragment's poses with the learned potential PET-MAD (102 atoms): 1,576 s on 16 vCPUs (Intel Xeon).", "a search for a step's saddles with the learned potential PET-MAD (102 atoms): 1,165 s on 16 vCPUs (Intel Xeon).", "rev-vdW-DF2 search for a saddle and its ends in our DFT code, with the learned potential PET-MAD choosing the steps, 2 runs (102 atoms): 1,990 to 7,986 s each on 16 vCPUs (AMD EPYC, Intel Xeon).", "rev-vdW-DF2 relaxation of a slab in our DFT code (90 atoms): 360 s on 16 vCPUs (AMD EPYC).", "rev-vdW-DF2 single point on a slab in our DFT code, with a search for lower electronic states, 4 runs (90 to 102 atoms): 38 to 9,352 s each on 16 vCPUs (AMD EPYC, Intel Xeon).", "r²SCAN+rVV10 single point on a slab in our DFT code, with a search for lower electronic states, 2 runs (90 to 102 atoms): 221 to 334 s each on 16 vCPUs (AMD EPYC, Intel Xeon).", "optB88-vdW single point on a slab in our DFT code, with a search for lower electronic states (90 atoms): 889 s on 16 vCPUs (AMD EPYC).", "RPBE single point on a slab in our DFT code, with a search for lower electronic states (90 atoms): 1,175 s on 16 vCPUs (AMD EPYC).", "searches for saddles and their ends with a learned potential, and not DFT (102 atoms): 40 s on one shared H100.", "rev-vdW-DF2 single point on a slab in our DFT code, with a search for lower electronic states (102 atoms): 3,017 s on 32 vCPUs (Intel Xeon).", "optB88-vdW single point on a slab in our DFT code, with a search for lower electronic states (102 atoms): 981 s on 32 vCPUs (Intel Xeon).", "RPBE single point on a slab in our DFT code, with a search for lower electronic states (102 atoms): 1,181 s on 32 vCPUs (Intel Xeon).", "rev-vdW-DF2 force constants of an adsorbate by finite differences in our DFT code, 2 runs (102 atoms): 1,299 to 2,852 s each on 16 vCPUs (AMD EPYC, Intel Xeon)."]}